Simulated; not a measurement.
{"formula": "Fe5O(PO4)3", "space_group": "P2_1/m", "property": "band gap", "method": {"name": "HSE06, without phonons or spin–orbit coupling", "program": "dft", "known_error": "In our tests on 44 magnetic insulators of 3d metals, HSE06 missed the measured gap, mostly an edge of absorption, by 0.7 eV on average, and was usually too wide."}, "notes": ["Whether the gap is direct is judged in the zone of the magnetic cell, which is twice as large as the crystal's primitive cell and folds its bands.", "The remaining notes are on the crystal's structure and ground state.", "r²SCAN+U can choose the wrong magnetic order, or give one to a crystal that really has none."], "values": {"band_gap_eV": 1.67, "gap_type": "direct", "least_direct_gap_eV": 1.67, "sizes_of_the_largest_moments_within_atomic_spheres_μB": {"Fe": 3.94, "O": 0.12}}, "structure": {"cell": {"a": 8.51, "b": 6.219, "c": 9.781, "beta": 95.27}, "sites": [["Fe", "2e", 0.0872, 0.25, 0.1197], ["Fe", "2e", 0.2669, 0.25, 0.5635], ["Fe", "2e", 0.3459, 0.25, 0.9145], ["Fe", "4f", 0.393, 0.0024, 0.2338], ["P", "2e", 0.6142, 0.25, 0.4839], ["P", "2e", 0.684, 0.25, 0.0839], ["P", "2e", 0.9814, 0.25, 0.7849], ["O", "2e", 0.0749, 0.25, 0.6621], ["O", "2e", 0.0982, 0.25, 0.9181], ["O", "2e", 0.3128, 0.25, 0.1183], ["O", "2e", 0.4597, 0.25, 0.386], ["O", "2e", 0.552, 0.25, 0.6341], ["O", "2e", 0.6158, 0.25, 0.9309], ["O", "2e", 0.8632, 0.25, 0.0971], ["O", "4f", 0.123, 0.5444, 0.2098], ["O", "4f", 0.2883, 0.5511, 0.53], ["O", "4f", 0.3773, 0.5479, 0.8467]], "relaxed_in": "r²SCAN+U (U = 2.5 eV on Fe)", "starting_structure": "a calculated one from the Materials Project"}, "ground_state": {"method": "r²SCAN+U", "program": "dft", "energy_above_hull_meV_per_atom": 51, "band_gap_eV": 1.1, "magnetic_order": "antiferromagnetic"}, "run_times": {"this_property": ["HSE06 single point with band energies (84 atoms, 8 k-points, bands at 1 k-point, spin-polarised): 6.3 min on 32 vCPUs (Intel Xeon)."]}}